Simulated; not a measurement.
{"title": "H₂O breaking the last Ge–Ge back bond of (*Ge)GeH₂F, on Ge(111), with one H on each top Ge atom", "sort": "cleavage of the last back bond", "process": "chemical etching, by neutral molecules or atoms in a vacuum, with no ions, light or solvent", "equation": "(*Ge)GeH₂F + H₂O(g) → *GeH + GeH₂F(OH)(g)", "notation": "A star marks an atom that is bound to the rest of the solid, a dot a dangling bond, and (g) one molecule or atom in the gas.", "surface": "Ge(111), with one H on each top Ge atom. In place of one H, a further Ge atom with H, H and F was bound to the surface.", "molecules": ["H₂O, water"], "series": [{"series": "A molecule breaks one of a surface atom's bonds (the proton's relay: none; the surface: Ge(111), with one H on each top Ge atom; the site: 1; the bond: to *Ge (a back bond); the atom's end groups: H₂F; the atom's bonds to the solid: 1; the added atom: Ge)", "what_changes": "the etchant", "here": "H₂O"}, {"series": "A molecule breaks one of a surface atom's bonds (the etchant: H₂O; the proton's relay: none; the surface: Ge(111), with one H on each top Ge atom; the site: 1; the bond: to *Ge (a back bond); the atom's bonds to the solid: 1; the added atom: Ge)", "what_changes": "the atom's end groups", "here": "H₂F"}], "method": {"slab": "The slab was cut from the bulk crystal, with 3 bilayers and an H-capped back. The lowest bilayer and its H are held. For this record DFT relaxed all but the 27 held atoms of the slab's 75 (Ge₅₅H₁₉F), in a periodic cell of 12.00 by 12.00 Å at 120° (1.25 nm²) that is 27.5 Å high. The cell's sides and the held atoms' places were set beforehand, with our DFT code, another plane-wave PAW code.", "dft": "Plane-wave PAW DFT in VASP 6.6.1, with a cutoff of 500 eV, a 2×2 mesh of k-points shifted from Γ by 0.5 and 0.5 of a step, Gaussian smearing of 0.01 eV and a dipole correction. Each gas is one molecule in a box, at the same cutoff. The PAW datasets are VASP's F_GW_new, Ge_GW, Ge_d, H_GW and O_GW_new, whose projectors are applied in real space on slabs. Of an element's two, the one with the d shell as valence is for its atoms in the bonds that the search named, those that leave, those bound to N, O or F before the step, and a gas's. Structures were converged on r²SCAN+rVV10's own forces, to 0.045 eV/Å unless a doubt says otherwise, by our optimiser, in which a learned potential only chooses the next point. Each energy is then a single point from a fresh start, with its total moment held at a whole number. Where a closed shell on a slab had orbitals that polarise easily, or a narrow gap, a start with opposed moments was tried too, and a triplet if that won, if the gap was narrow or, in r²SCAN+rVV10, if one atom had filled and empty levels close together. A molecule with a small gap was tried at other total moments. Other methods began from r²SCAN+rVV10's moments, and on a slab kept an open shell's total. The lowest state is given, and that search can miss a lower one. The values in HSE06-D3(BJ), rev-vdW-DF2 and RPBE are such single points on r²SCAN+rVV10's structures, and not those methods' own minima or saddles. RPBE has no dispersion term, so can put a state that dispersion binds, as it does a large adsorbed molecule, far too high. The values on a finer k-mesh are single points on the same structures. Short launches in RPBE start each run, seed its spins, and print the charges of r²SCAN+rVV10's orbitals, which they then hold still. Their energies and forces, of which VASP can warn, aren't used. HSE06's exact exchange is on VASP's coarser grid (PRECFOCK = Fast), which by an estimate puts about 1% of such cases off by 0.02 to 0.05 eV, or over 10% of a small value.", "search": "Paths were searched with the potential PET-MAD (PET-MAD-S 1.6, learned from r²SCAN without spin), with D3(BJ) added. From 1 choice of reacting atoms it relaxed 112 poses with the bonds half made, tried to climb from 16 of them to saddles, and drove the bonds from 10 other starts, and found 25 paths, repeats included. 8 of the lowest paths were then tried in DFT. The record gives one that runs downhill from the gas if there is one, and otherwise the lowest, preferring those without side reactions. Each saddle has a negative curvature in DFT, and was followed down on both sides. A lower path, or another reaction altogether, may exist. Any barrier between the gas and the path's start wasn't searched for in DFT. Beside those counts, a second search from 36 new starts, with another learned potential, offered DFT two further paths. The path that is given came from it. The lowest product was also sought by a second search, from new starts.", "clusters": "A value “on a cluster” is the slab's in HSE06-D3(BJ), plus the named method's less HSE06-D3(BJ)'s on H13FGe5O, which is cut from each structure around the reacting atoms, with H on its 9 cut bonds. A gas is its own cluster. Those runs are PySCF's, all-electron and scalar-relativistic (X2C), with density fitting and no counterpoise correction. The functionals are in x2c-TZVPPall with added diffuse functions, and the VV10 and rVV10 terms are evaluated on densities that were converged without them. CCSD(T) is on restricted Hartree–Fock orbitals in x2c-TZVPPall, with a frozen core, and without the empty natural orbitals that MP2 and HSE06 hardly fill. MP2 adds those orbitals and the step to x2c-QZVPPall with diffuse functions, without extrapolating. Whatever the cluster leaves out, such as most of a molecule's binding by dispersion, stays the hybrid's. As a test of the cut, the change from r²SCAN+rVV10 to HSE06-D3(BJ) in the barrier differs by 0.01 eV between cluster and slab, or 1% of that value. In six steps of deposition, ωB97M-V's values on a cluster lay a mean 0.07 eV (6%) from its values on the whole slab in our DFT code, mostly binding more, and 0.19 eV (25%) for one adsorption.", "zero_point_terms": "They are harmonic, from the vibrations of 11 atoms at and around the reacting bonds, with all the others held. DFT's are from central differences of 0.03 Å, which soften the turning of an X–H, so that a free H₂'s or HF's reads up to about 200i cm⁻¹. "}, "known_errors": ["Where 17 saddles from the same search were set against experiments, mostly for small molecules on silicon and metals, r²SCAN+rVV10's energy from the gas was off by 0.38 eV on average (70% of their mean size), and too low in 16. Against seven measured activation energies of eliminations from silanes, halodisilanes and germanes in the gas, r²SCAN+rVV10 with zero-point terms was off by 0.18 eV on average (8%), and missed our mark on the changes between like reactions (0.28 eV off, or about 100% of their mean size). On those molecules ωB97M-V (7%) and CCSD(T) (5%) met our marks. The highest step of one atom's removal didn't predict the measured activation energies of eight whole etches of Si and SiO₂, and missed our mark. Three of those, all by halogens or their atoms, had a stage for which no path to a stable product was found, and the other five were off by 0.8 eV on average (about 80%). These checks, and any counts of repeated searches, are from calculations in our DFT code, another code. The quickest 26 of 28 steps that were searched afresh in both codes had the same sort of outcome, though in one a search found only a part of the path. Their r²SCAN+rVV10 barriers and other energies differed by a mean 0.018 eV (under 2%), and by at most 0.05 eV but for two reaction energies (0.13 and 0.28 eV), whose searches probably found different products. The other 2 weren't compared.", "In a random 44 steps with a whole barrier, a harder search from another seed moved that by a mean 0.04 eV (3%), and lowered no highest saddle by over 0.05 eV, but in two it found only a barrier 0.3 or 0.5 eV (5 or 48%) higher. Of eight with a partial or stray path, it lowered one by 1.05 eV (75% of those barriers' mean). Of 11 with no barrier, it gave a saddle in one. ", "Energies are electronic ones, extrapolated to no smearing, with no zero-point, thermal or entropy terms and no spin–orbit coupling. They hold for this slab and coverage, and the slab's size wasn't varied for this case."], "reacting_bonds": {"mechanism_searched": "The reacting Ge atom gains OH, and the Ge atom from which it parts gains H.", "site_and_mechanism": "directly", "bonds_to_form": ["Ge72–O76", "Ge46–H77"], "bonds_to_break": ["O76–H77", "Ge72–Ge46"]}, "outcome": "One saddle was found on the path.", "values": [{"quantity": "barrier", "definition": "The energy of the saddle less that of the adsorbed complex. The path itself starts 0.07 eV above the latter, and no barrier between those two was calculated.", "eV": {"r²SCAN+rVV10": 1.59, "CCSD(T) on a cluster": 1.75, "HSE06-D3(BJ)": 1.61, "rev-vdW-DF2": 1.48, "RPBE": 1.41, "ωB97M-V on a cluster": 1.73, "r²SCAN+rVV10 on a finer k-mesh": 1.6}, "agreement": "The slab's 3 methods with dispersion span 0.13 eV, or 8% of r²SCAN+rVV10's value.", "zero_point_term_to_add_eV": {"r²SCAN+rVV10": -0.08}}, {"quantity": "saddle's energy from the gas", "definition": "The energy of the saddle less that of the reactants apart. It's negative where the saddle lies below the gas's level.", "eV": {"r²SCAN+rVV10": 1.24, "CCSD(T) on a cluster": 1.48, "HSE06-D3(BJ)": 1.32, "rev-vdW-DF2": 1.16, "RPBE": 1.47, "ωB97M-V on a cluster": 1.4, "r²SCAN+rVV10 on a finer k-mesh": 1.24}, "agreement": "The slab's 3 methods with dispersion agree on the sign, and span 0.16 eV, or 13% of r²SCAN+rVV10's value. RPBE, without dispersion, has the same sign as r²SCAN+rVV10.", "zero_point_term_to_add_eV": {"r²SCAN+rVV10": 0.01}}, {"quantity": "reverse barrier", "definition": "The energy of the saddle less that of the path's end.", "eV": {"r²SCAN+rVV10": 1.13, "CCSD(T) on a cluster": 1.4, "HSE06-D3(BJ)": 1.14, "rev-vdW-DF2": 1.02, "RPBE": 1.26, "ωB97M-V on a cluster": 1.33, "r²SCAN+rVV10 on a finer k-mesh": 1.14}, "agreement": "The slab's 3 methods with dispersion span 0.12 eV, or 11% of r²SCAN+rVV10's value.", "zero_point_term_to_add_eV": {"r²SCAN+rVV10": 0.02}}, {"quantity": "largest rise", "definition": "Each method's own largest rise from one state to a later one, between the reactants and the products, among the states that it calculated. In r²SCAN+rVV10 it's from the adsorbed complex to the saddle.", "eV": {"r²SCAN+rVV10": 1.59, "CCSD(T) on a cluster": 1.75, "HSE06-D3(BJ)": 1.61, "rev-vdW-DF2": 1.48, "RPBE": 1.47, "ωB97M-V on a cluster": 1.73, "r²SCAN+rVV10 on a finer k-mesh": 1.6}, "agreement": "The slab's 3 methods with dispersion span 0.13 eV, or 8% of r²SCAN+rVV10's value.", "zero_point_term_to_add_eV": {"r²SCAN+rVV10": -0.08}}, {"quantity": "adsorption energy", "definition": "The energy of the adsorbed complex less that of the reactants apart. It's negative where the gas binds, before it reacts. Only places near the reacting sites were searched.", "eV": {"r²SCAN+rVV10": -0.36, "CCSD(T) on a cluster": -0.27, "HSE06-D3(BJ)": -0.29, "rev-vdW-DF2": -0.32, "RPBE": 0.06, "ωB97M-V on a cluster": -0.33, "r²SCAN+rVV10 on a finer k-mesh": -0.36}, "agreement": "The slab's 3 methods with dispersion agree on the sign, and span 0.07 eV, or 19% of r²SCAN+rVV10's value. RPBE, without dispersion, has the opposite sign to r²SCAN+rVV10.", "zero_point_term_to_add_eV": {"r²SCAN+rVV10": 0.08}}, {"quantity": "reaction energy", "definition": "The energy of the products apart less that of the reactants apart. It's negative where the step releases energy. The surface after was relaxed from this path's end, and may not be in its lowest form.", "eV": {"r²SCAN+rVV10": 0.27, "CCSD(T) on a cluster": 0.31, "HSE06-D3(BJ)": 0.44, "rev-vdW-DF2": 0.31, "RPBE": 0.07, "ωB97M-V on a cluster": 0.31, "r²SCAN+rVV10 on a finer k-mesh": 0.28}, "agreement": "The slab's 3 methods with dispersion agree on the sign, and span 0.17 eV, or 63% of r²SCAN+rVV10's value. RPBE, without dispersion, has the same sign as r²SCAN+rVV10.", "zero_point_term_to_add_eV": {"r²SCAN+rVV10": -0.02}}, {"quantity": "reaction energy before anything leaves", "definition": "The energy of the path's end less that of the reactants apart.", "eV": {"r²SCAN+rVV10": 0.1, "CCSD(T) on a cluster": 0.08, "HSE06-D3(BJ)": 0.17, "rev-vdW-DF2": 0.14, "RPBE": 0.21, "ωB97M-V on a cluster": 0.07, "r²SCAN+rVV10 on a finer k-mesh": 0.1}, "agreement": "The slab's 3 methods with dispersion agree on the sign, and span 0.07 eV. RPBE, without dispersion, has the same sign as r²SCAN+rVV10.", "zero_point_term_to_add_eV": {"r²SCAN+rVV10": -0.01}}, {"quantity": "desorption energy of what leaves", "definition": "The energy of the products apart less that of the path's end. It includes the surface's relaxation afterwards, and no barrier to it was searched for.", "eV": {"r²SCAN+rVV10": 0.17, "CCSD(T) on a cluster": 0.23, "HSE06-D3(BJ)": 0.27, "rev-vdW-DF2": 0.16, "RPBE": -0.14, "ωB97M-V on a cluster": 0.24, "r²SCAN+rVV10 on a finer k-mesh": 0.17}, "agreement": "The slab's 3 methods with dispersion agree on the sign, and span 0.11 eV, or 65% of r²SCAN+rVV10's value. RPBE, without dispersion, has the opposite sign to r²SCAN+rVV10.", "zero_point_term_to_add_eV": {"r²SCAN+rVV10": -0.01}}], "rate_constants": {"about": "log₁₀ of rates in s⁻¹ over one saddle at one site, by harmonic transition-state theory. Each takes its method's energies, and r²SCAN+rVV10's quantum vibrations of the atoms that the zero-point terms cover, with those under 50 cm⁻¹ raised to that. The spread is that of the methods with dispersion. It isn't the whole error, since tunnelling, other paths, anharmonic motion and the other atoms' entropy are left out. None is given where a barrier is too low for the theory, or from a molecule that the method binds by under 3kT. They haven't been checked against measurements, and aren't rates of growth or etching.", "tables": [{"of": "From the gas over the saddle. It's for a free site and an ideal gas at 1 Torr, and holds while adsorbed molecules mostly desorb again. None is given where they would mostly fill the site.", "rates": [{"celsius": 25, "log10_per_second": {"r²SCAN+rVV10": -18.6, "CCSD(T) on a cluster": -22.7, "HSE06-D3(BJ)": -20.0, "rev-vdW-DF2": -17.3, "RPBE": -22.6, "ωB97M-V on a cluster": -21.3}, "spread_in_decades": 5.4}, {"celsius": 250, "log10_per_second": {"r²SCAN+rVV10": -9.7, "CCSD(T) on a cluster": -12.1, "HSE06-D3(BJ)": -10.5, "rev-vdW-DF2": -9.0, "RPBE": -12.0, "ωB97M-V on a cluster": -11.2}, "spread_in_decades": 3.1}, {"celsius": 600, "log10_per_second": {"r²SCAN+rVV10": -4.9, "CCSD(T) on a cluster": -6.3, "HSE06-D3(BJ)": -5.3, "rev-vdW-DF2": -4.4, "RPBE": -6.2, "ωB97M-V on a cluster": -5.8}, "spread_in_decades": 1.9}]}, {"of": "From the adsorbed complex over the saddle. The molecule can desorb instead, so this doesn't rank gases by how readily they react.", "rates": [{"celsius": 25, "log10_per_second": {"r²SCAN+rVV10": -13.3, "CCSD(T) on a cluster": -15.9, "HSE06-D3(BJ)": -13.6, "rev-vdW-DF2": -11.4, "RPBE": null, "ωB97M-V on a cluster": -15.5}, "spread_in_decades": 4.5}, {"celsius": 250, "log10_per_second": {"r²SCAN+rVV10": -2.4, "CCSD(T) on a cluster": -3.9, "HSE06-D3(BJ)": -2.5, "rev-vdW-DF2": -1.3, "RPBE": null, "ωB97M-V on a cluster": -3.6}, "spread_in_decades": 2.6}, {"celsius": 600, "log10_per_second": {"r²SCAN+rVV10": 3.4, "CCSD(T) on a cluster": null, "HSE06-D3(BJ)": null, "rev-vdW-DF2": 4.1, "RPBE": null, "ωB97M-V on a cluster": 2.6}}]}, {"of": "Backwards from the path's end over the saddle. The molecule can desorb instead, so this doesn't rank gases by how readily they react.", "rates": [{"celsius": 25, "log10_per_second": {"r²SCAN+rVV10": -7.8, "CCSD(T) on a cluster": -12.3, "HSE06-D3(BJ)": -7.9, "rev-vdW-DF2": -5.8, "RPBE": null, "ωB97M-V on a cluster": -11.1}, "spread_in_decades": 6.5}, {"celsius": 250, "log10_per_second": {"r²SCAN+rVV10": 0.5, "CCSD(T) on a cluster": -2.1, "HSE06-D3(BJ)": 0.4, "rev-vdW-DF2": 1.6, "RPBE": null, "ωB97M-V on a cluster": -1.4}, "spread_in_decades": 3.7}, {"celsius": 600, "log10_per_second": {"r²SCAN+rVV10": null, "CCSD(T) on a cluster": null, "HSE06-D3(BJ)": 4.9, "rev-vdW-DF2": null, "RPBE": null, "ωB97M-V on a cluster": 3.8}}]}]}, "notes": ["A separate search over sites and conformers found no product of this equation alone that lies more than 0.05 eV below this path's."], "states": {"about": "All of these are r²SCAN+rVV10's, unless a key names another method. An atom's number is its place in the cell, and a bonded neighbour is any atom within about 1.3 times the sum of the covalent radii, which at a saddle can be a mere contact. Energies count from the surface before the step, with any arriving gas far away. An imaginary wavenumber is from DFT's curvature along a direction that the optimiser's model gave, so its size is roughly a lower limit. Stiff vibrations are the harmonic ones above 1300 cm⁻¹, of the atoms around the reacting bonds alone. A slab's gap and edges are those of the whole thin slab at its k-points, surface states and underside included, so they aren't the material's own. Those points omit Γ, so they can overstate even the slab's gap, and serve only to compare states. Where a molecule has no bound empty level, its LUMO is a state of its box. The dipole is the whole cell's, and is positive where its positive end is on top. Bader's charges are left out where their basins were doubtful, and on a slab with covalent bonds between like atoms, where their signs can mislead. Hirshfeld's are on another scale, and are usually several times smaller. ", "in_order": [{"state": "the surface before the step", "is": "a minimum", "lengths_Å": {"Ge72–Ge46": 2.42}, "stiff_vibrations_per_cm": [2101, 2124], "bonded_neighbours_Å": {"Ge46": "Ge72 2.42, Ge40 2.44, Ge39 2.44, Ge37 2.45", "Ge72": "H74 1.53, H73 1.53, F75 1.76, Ge46 2.42"}, "hirshfeld_charges_e": {"Ge46": 0.0, "Ge72": 0.31}, "gap_eV": {"r²SCAN+rVV10": 1.49, "HSE06-D3(BJ)": 1.82}, "band_edges_from_the_vacuum_eV": {"r²SCAN+rVV10": {"highest_filled": -4.82, "lowest_empty": -3.34}, "HSE06-D3(BJ)": {"highest_filled": -5.0, "lowest_empty": -3.18}}, "dipole_e_Å": -0.09}, {"state": "the arriving gas", "is": "a molecule of H₂O", "lengths_Å": {"O76–H77": 0.96}, "stiff_vibrations_per_cm": [1629, 3778, 3882], "bonded_neighbours_Å": {"O76": "H77 0.96, H78 0.96", "H77": "O76 0.96"}, "hirshfeld_charges_e": {"O76": -0.31, "H77": 0.15}, "homo_lumo_gap_eV": {"r²SCAN+rVV10": 7.19, "HSE06-D3(BJ)": 7.95}}, {"state": "the adsorbed complex", "is": "a minimum off the path, the lowest that was found with the gas whole, which may lie at another site", "energy_eV": -0.36, "lengths_Å": {"O76–H77": 0.97, "O76–Ge72": 2.61, "H78–H67": 1.84}, "stiff_vibrations_per_cm": [1626, 2129, 2157, 3652, 3730], "bonded_neighbours_Å": {"H67": "Ge50 1.56", "Ge72": "H74 1.52, H73 1.52, F75 1.80, Ge46 2.42", "O76": "H77 0.97, H78 0.97", "H77": "O76 0.97", "H78": "O76 0.97"}, "hirshfeld_charges_e": {"H67": -0.06, "Ge72": 0.3, "O76": -0.24, "H77": 0.13, "H78": 0.13}, "gap_eV": {"r²SCAN+rVV10": 1.49, "HSE06-D3(BJ)": 1.82}, "dipole_e_Å": -0.14}, {"state": "the path's start", "is": "a minimum", "energy_eV": -0.29, "lengths_Å": {"Ge72–O76": 3.68, "Ge46–H77": 5.73, "O76–H77": 0.96, "Ge72–Ge46": 2.42}}, {"state": "the saddle", "is": "a saddle", "energy_eV": 1.24, "lengths_Å": {"Ge72–O76": 1.93, "Ge46–H77": 2.04, "O76–H77": 1.09, "Ge72–Ge46": 3.19}, "angles_deg": {"H77–O76–Ge72": 92, "Ge46–Ge72–O76": 68, "O76–H77–Ge46": 154, "Ge72–Ge46–H77": 45}, "imaginary_wavenumber_per_cm": 212, "stiff_vibrations_per_cm": [1856, 2178, 2242, 3669], "bonded_neighbours_Å": {"Ge46": "Ge39 2.45, Ge37 2.45, Ge40 2.46", "Ge72": "H73 1.51, H74 1.51, F75 1.74, O76 1.93", "O76": "H78 0.97, H77 1.09, Ge72 1.93", "H77": "O76 1.09"}, "hirshfeld_charges_e": {"Ge46": -0.08, "Ge72": 0.49, "O76": -0.16, "H77": 0.07}, "gap_eV": {"r²SCAN+rVV10": 1.47, "HSE06-D3(BJ)": 1.8}, "dipole_e_Å": 0.27}, {"state": "the path's end", "is": "a minimum", "energy_eV": 0.1, "lengths_Å": {"Ge72–O76": 1.76, "Ge46–H77": 1.54, "O76–H77": 2.83, "Ge72–Ge46": 4.07}, "stiff_vibrations_per_cm": [2040, 2146, 2202, 3808], "bonded_neighbours_Å": {"Ge46": "H77 1.54, Ge39 2.43, Ge37 2.44, Ge40 2.44", "Ge72": "H73 1.52, H74 1.53, F75 1.74, O76 1.76", "O76": "H78 0.96, Ge72 1.76", "H77": "Ge46 1.54"}, "hirshfeld_charges_e": {"Ge46": 0.05, "Ge72": 0.48, "O76": -0.31, "H77": -0.06}, "gap_eV": {"r²SCAN+rVV10": 1.49, "HSE06-D3(BJ)": 1.82}, "dipole_e_Å": -0.28}, {"state": "the surface after the step", "is": "a minimum", "lengths_Å": {"Ge46–H77": 1.54}, "stiff_vibrations_per_cm": [2037], "bonded_neighbours_Å": {"Ge46": "H77 1.54, Ge39 2.44, Ge40 2.44, Ge37 2.44", "H77": "Ge46 1.54"}, "hirshfeld_charges_e": {"Ge46": 0.05, "H77": -0.06}, "gap_eV": {"r²SCAN+rVV10": 1.49, "HSE06-D3(BJ)": 1.82}, "band_edges_from_the_vacuum_eV": {"r²SCAN+rVV10": {"highest_filled": -4.69, "lowest_empty": -3.2}, "HSE06-D3(BJ)": {"highest_filled": -4.87, "lowest_empty": -3.06}}, "dipole_e_Å": 0.0}, {"state": "the leaving gas", "is": "a molecule of GeH₃OF", "lengths_Å": {"Ge72–O76": 1.76}, "stiff_vibrations_per_cm": [2156, 2209, 3811], "bonded_neighbours_Å": {"Ge72": "H73 1.52, H74 1.52, F75 1.74, O76 1.76", "O76": "H78 0.96, Ge72 1.76"}, "hirshfeld_charges_e": {"Ge72": 0.51, "O76": -0.32}, "homo_lumo_gap_eV": {"r²SCAN+rVV10": 7.45, "HSE06-D3(BJ)": 8.2}}]}, "structures": {"about": "Positions in Å of the reacting groups and the atoms that hold them, with the vacuum along +z. The minima and saddles are r²SCAN+rVV10's. The slab is periodic in its plane, so two bonded atoms may be printed a cell apart.", "the path's start": "Ge37 2.00 8.08 14.05; Ge39 4.01 4.59 14.09; Ge40 6.02 8.08 14.04; Ge46 4.01 6.92 14.81; Ge72 4.03 7.01 17.22; H73 5.28 6.48 17.93; H74 3.58 8.35 17.82; F75 2.75 5.88 17.75; O76 4.05 3.45 18.15; H77 3.80 2.96 18.94; H78 3.45 4.21 18.13", "the saddle": "Ge37 2.06 8.05 14.07; Ge39 4.01 4.67 14.05; Ge40 5.95 8.05 14.09; Ge46 4.00 6.91 15.06; Ge72 4.72 8.17 17.89; H73 6.15 7.88 17.50; H74 3.79 9.22 17.33; F75 4.71 8.45 19.61; O76 3.85 6.46 18.08; H77 3.70 6.37 17.01; H78 3.01 6.49 18.56", "the path's end": "Ge37 2.00 8.08 14.05; Ge39 4.00 4.61 14.04; Ge40 6.00 8.08 14.09; Ge46 3.99 6.91 14.82; Ge72 4.92 8.35 18.52; H73 6.15 8.03 17.69; H74 3.80 9.16 17.87; F75 5.44 9.30 19.89; O76 4.36 6.80 19.16; H77 3.95 6.86 16.37; H78 3.62 6.90 19.77"}, "run_times": ["relaxations with the learned potential PET-MAD and D3(BJ) (75 atoms): 56 s on 8 vCPUs (AMD EPYC).", "search for the step's paths with the learned potential PET-MAD and D3(BJ) (78 atoms): 1,307 s on 16 vCPUs (Intel Xeon).", "starts for a second search with the learned potential PET-MAD and D3(BJ) (78 atoms): 226 s on 8 vCPUs (Intel Xeon).", "searches for saddles and their ends with a learned potential, and not DFT (78 atoms): 144 s on one shared H100.", "single points on a second search's paths with the learned potential PET-MAD and D3(BJ) (78 atoms): 107 s on 4 vCPUs (AMD EPYC).", "search for the lowest product with the learned potential PET-MAD and D3(BJ) (78 atoms): 91 s on 16 vCPUs (Intel Xeon).", "first guesses at the step's saddles with the learned potential PET-MAD and D3(BJ) (78 atoms): 175 s on 16 vCPUs (Intel Xeon).", "relaxations with a learned potential, and not DFT (72 atoms): 4 s on one shared H100.", "checks of the proposed structures with the learned potential PET-MAD and D3(BJ) (78 atoms): 27 s on 8 vCPUs (AMD EPYC).", "single points of a molecule or a capped cluster in HSE06-D3(BJ), ωB97M-V, r²SCAN+rVV10, in a triple-zeta basis, in PySCF, 4 runs (3 to 17 atoms): 12 to 144 s each on 8 vCPUs (AMD EPYC, Intel Xeon).", "CCSD(T) of a molecule or a capped cluster in a triple-zeta basis, with MP2 in a quadruple-zeta one, in PySCF, 2 runs (14 to 17 atoms): 240 to 1,693 s each on 16 vCPUs (AMD EPYC, Intel Xeon).", "CCSD(T) of a molecule or a capped cluster in a triple-zeta basis, with MP2 in a quadruple-zeta one, in PySCF, 2 runs (3 to 6 atoms): 6 to 21 s each on 8 vCPUs (AMD EPYC, Intel Xeon).", "single points of a molecule or a capped cluster in HSE06-D3(BJ), ωB97M-V, r²SCAN+rVV10, in a triple-zeta basis, in PySCF, 3 runs (20 atoms): 141 to 176 s each on 16 vCPUs (AMD EPYC).", "CCSD(T) of a molecule or a capped cluster in a triple-zeta basis, with MP2 in a quadruple-zeta one, in PySCF, in which at least one calculation stopped for want of memory, 3 runs (20 atoms): 64 to 75 s each on 16 vCPUs (AMD EPYC).", "CCSD(T) of a molecule or a capped cluster in a triple-zeta basis, with MP2 in a quadruple-zeta one, in PySCF, 3 runs (20 atoms): 1,626 to 2,415 s each on 32 vCPUs (AMD EPYC)."]}